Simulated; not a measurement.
{"formula": "AlRhF6", "space_group": "R-3", "property": "lattice thermal conductivity", "of": {"temperature_K": 300}, "method": {"name": "the phonons' Boltzmann equation with three-phonon, four-phonon and isotope scattering, and wave-like tunnelling between branches, on forces from r²SCAN", "program": "The DFT code, phono3py 4.13 and FourPhonon 1.3, with our own scripts for the force constants", "known_error": "In our test of r²SCAN near 300 K on 44 crystals that are bonded in three dimensions, it lay typically 13% above single crystals' measured values and 50% above polycrystals', and one in ten was off by a factor of 2."}, "notes": ["The conductivity is a mean over directions, for the perfect lattice as it is at 0 K, whether or not that survives to this temperature.", "The force constants were fitted to the forces in 170 randomly displaced supercells, with Born charges found by perturbation theory with r²SCAN.", "The strongest bonds set the cubic forces' share, which says little of a loosely held atom.", "The carriers' medians are weighted by the heat that each mode carries, and that of the free path needn't be the product of the other two. These medians follow whichever modes still carry the heat, so more scattering can raise them.", "Branches are counted from the lowest at each wavevector.", "The phonons' mesh has 1,089 wavevectors, and a listed mode's share of the heat is that of all its equivalent wavevectors together. The modes nearest Γ also stand for the longer waves that the mesh misses, so their shares, and those of the lowest frequencies, depend on the mesh.", "Tunnelling between branches is in the conductivity, and is left out of the shares of the heat and of the medians.", "The grains' walls are taken to scatter every phonon. The values by axis within one grain include tunnelling.", "The crystal is taken as perfectly ordered, and any mixing of its elements on one kind of site, as in a solid solution, would usually lower the conductivity, and greatly if their masses differ widely.", "Wavevectors q are in the reciprocal axes of the conventional cell.", "The remaining notes are on the crystal's structure and ground state.", "In our tests on compounds of Rh, Ir, Pd, Pt or Au with oxygen or a halogen, the gap in r²SCAN was typically 30 to 50% narrower than HSE06's, which may itself be too wide."], "values": {"conductivity_W_per_m_K": 20, "conductivity_by_axis_W_per_m_K": {"a": 17, "b": 17, "c": 25}, "isotopically_pure_conductivity_W_per_m_K": 20, "conductivity_in_100_nm_grains_W_per_m_K": 12, "conductivity_by_axis_within_one_100_nm_grain_W_per_m_K": {"a": 11, "b": 11, "c": 15}, "frequency_below_which_heat_is_carried_in_100_nm_grains_cm-1": {"50%": 105, "90%": 275}, "percent_of_heat_by_the_lowest_three_branches_in_100_nm_grains": 77, "lattice_thermal_diffusivity_mm2_per_s": 6.8, "isochoric_heat_capacity_MJ_per_m3_K": 2.87, "heat_carriers": {"median_free_path_nm": 47, "median_speed_km_per_s": 3.9, "median_lifetime_ps": 11, "percent_of_heat_capacity_that_carries_half_the_heat": 1.9}, "frequency_below_which_heat_is_carried_cm-1": {"50%": 82, "90%": 223}, "percent_of_heat_by_frequency_cm-1": {"0 to 50": 27, "50 to 100": 36, "100 to 150": 20, "150 to 200": 5, "200 to 250": 5, "250 to 300": 2, "300 to 350": 1, "over 350": 4}, "percent_of_heat_by_branch": {"1": 38, "2": 30, "3": 17, "4": 1, "5": 1, "6": 2, "7 to 24": 11}, "modes_that_carry_the_most_heat": [{"branch": 2, "at": "q = (1/11, 0, 0)", "equivalent_wavevectors": 6, "frequency_cm-1": 28, "speed_km_per_s": 5.7, "lifetime_ps": 66, "percent_of_heat": 4.7}, {"branch": 1, "at": "q = (1/11, 0, 0)", "equivalent_wavevectors": 6, "frequency_cm-1": 22, "speed_km_per_s": 4.7, "lifetime_ps": 93, "percent_of_heat": 4.4}, {"branch": 2, "at": "q = (0, 1/11, 1/3)", "equivalent_wavevectors": 6, "frequency_cm-1": 36, "speed_km_per_s": 4.7, "lifetime_ps": 57, "percent_of_heat": 2.8}, {"branch": 3, "at": "q = (1/11, 0, 0)", "equivalent_wavevectors": 6, "frequency_cm-1": 39, "speed_km_per_s": 6.4, "lifetime_ps": 30, "percent_of_heat": 2.7}, {"branch": 1, "at": "q = (0, 1/11, 1/3)", "equivalent_wavevectors": 6, "frequency_cm-1": 30, "speed_km_per_s": 3.3, "lifetime_ps": 71, "percent_of_heat": 1.7}, {"branch": 1, "at": "q = (1/11, 0, 1/3)", "equivalent_wavevectors": 6, "frequency_cm-1": 28, "speed_km_per_s": 2.6, "lifetime_ps": 98, "percent_of_heat": 1.5}, {"branch": 1, "at": "q = (1/11, 1/11, 0)", "equivalent_wavevectors": 6, "frequency_cm-1": 32, "speed_km_per_s": 3.1, "lifetime_ps": 72, "percent_of_heat": 1.3}, {"branch": 3, "at": "q = (0, 0, 1/3)", "equivalent_wavevectors": 2, "frequency_cm-1": 47, "speed_km_per_s": 5.5, "lifetime_ps": 39, "percent_of_heat": 1.2}], "heat_capacity_weighted_anharmonic_linewidth_percent_of_frequency": 1.2, "cubic_forces_at_classical_thermal_displacements_percent_of_harmonic": 16, "four_phonon_percent_of_heat_carrying_phonons_scattering": 5, "tunnelling_percent_of_conductivity": 2}, "structure": {"cell": {"a": 4.847, "c": 13.091}, "sites": [["Al", "3a", 0, 0, 0], ["Rh", "3b", 0, 0, 0.5], ["F", "18f", 0.0182, 0.3725, 0.7459]], "relaxed_in": "r²SCAN", "starting_structure": "a calculated one from the Alexandria database"}, "ground_state": {"method": "r²SCAN", "program": "dft", "energy_above_hull_meV_per_atom": 40, "magnetic_order": "none"}, "notes_on_the_results": {"notes": ["The conductivity would be 5% higher without four-phonon scattering, and 1% lower in the relaxation-time approximation.", "Our own correction for the longest sound waves, which phono3py's mesh samples poorly, gives 10% of the conductivity.", "By the fitted force constants, the lowest optical mode at Γ is 170 cm⁻¹, with 100% of its kinetic energy on F; and the lowest mode of the waves that double the cell, at q = (0, 1/2, 1), is 107 cm⁻¹, with 52% of its kinetic energy on Rh, 38% on F and 10% on Al. A mode can be low because its atoms are heavy, so these shares needn't show which atom is held most loosely.", "A separate calculation of its harmonic spectrum, by frozen waves, found no imaginary mode at its own wavevectors."]}, "run_times": {"this_property": ["Drawing of randomly displaced supercells: 1 s on 4 vCPUs (AMD EPYC).", "r²SCAN single point, 174 runs: from 4 s (24 atoms, 12 k-points) to 23 s (40 atoms, 12 k-points) on 4 vCPUs (AMD EPYC), summing to 34 min.", "r²SCAN DFPT permittivity and Born charges with their ground state (8 atoms, 196 k-points, further k-points of its own for the field's response): 10 s on 16 vCPUs (AMD EPYC).", "phono3py and FourPhonon, phonon Boltzmann transport with three-phonon scattering and randomly sampled four-phonon processes, after a fit of force constants to given forces (8 atoms, 1,089 three-phonon q-points): 3.6 min on 16 vCPUs (AMD EPYC).", "Together these used 3.3 vCPU-hours."]}}